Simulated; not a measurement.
{"formula": "NaSn(C2O4)F·H2O", "space_group": "P-1", "property": "Seebeck coefficient against doping and temperature", "of": {"carriers": "electrons"}, "method": {"name": "Boltzmann equation at a constant relaxation time, on HSE06's bands with spin–orbit coupling, as our own script fitted them to its levels and r²SCAN's", "program": "The DFT code and BoltzTraP2 26.3.1", "known_error": "In our only tests with gaps over 1 eV in r²SCAN, on three oxides and TiCoSb, whose gaps reach 2.2 eV, it fell short of all 14 measured coefficients, typically by a third."}, "notes": ["BoltzTraP2 interpolated the bands from 243 k-points that symmetry leaves distinct, and misses further points near the edges by about 1 meV.", "Each mass is that of one parabolic band with as many electrons and the same conductivity or Seebeck coefficient.", "The values without an axis are for grains of all orientations side by side. In so low a symmetry the axes are the conductivity's principal ones, which are found anew at each doping and temperature.", "While one sign of carrier conducts, the coefficient depends on how the relaxation time changes with energy, and not on its length. The second set of values has scattering in proportion to the density of states, which in doped crystals missed measurements by more, nearly always falling short, and sometimes had the wrong sign.", "The highest power factor is sought among the dopings of 10¹⁷ to 10²¹ per cm³ that give the coefficient the carriers' own sign, and leave the Fermi level within 0.5 eV of the gap.", "Doping only moves the Fermi level in the static crystal's bands, which is crude at 10²¹ per cm³. Phonon drag and polarons are left out, and whether the crystal can be so doped or so heated isn't calculated.", "The remaining notes are on the crystal's structure and ground state.", "The gap in r²SCAN+rVV10 is typically 20 to 30% too narrow, by our tests."], "caution": "The crystal's structure or ground state is in some doubt; see the notes after the results.", "structure": {"cell": {"a": 5.938, "b": 6.937, "c": 8.147, "alpha": 109.72, "beta": 108.01, "gamma": 97.42}, "sites": [["Na", "2i", 0.0843, 0.2576, 0.4847], ["Sn", "2i", 0.0822, 0.239, 0.9572], ["H", "2i", 0.3021, 0.7051, 0.8094], ["H", "2i", 0.369, 0.683, 0.633], ["C", "2i", 0.3711, 0.7765, 0.3585], ["C", "2i", 0.4756, 0.8154, 0.2168], ["O", "2i", 0.1432, 0.7642, 0.3197], ["O", "2i", 0.2492, 0.6235, 0.675], ["O", "2i", 0.2979, 0.1522, 0.7388], ["O", "2i", 0.322, 0.8082, 0.066], ["O", "2i", 0.4876, 0.2396, 0.5021], ["F", "2i", 0.0336, 0.0846, 0.1766]], "relaxed_in": "r²SCAN+rVV10", "starting_structure": "a measured one from the Crystallography Open Database"}, "values": {"net_doping_per_cm3": [1e+18, 1e+19, 1e+20, 1e+21], "seebeck_coefficient_microvolt_per_K": {"300 K": [-706, -508, -312, -129], "600 K": [-757, -559, -360, -158], "900 K": [-775, -576, -377, -174]}, "seebeck_coefficient_with_scattering_by_density_of_states_microvolt_per_K": {"300 K": [-643, -445, -251, -92], "600 K": [-736, -538, -341, -153], "900 K": [-776, -578, -380, -184]}, "seebeck_coefficient_by_axis_microvolt_per_K": {"best conducting": {"300 K": [-717, -519, -323, -139], "600 K": [-765, -567, -368, -165], "900 K": [-779, -580, -382, -177]}, "second": {"300 K": [-677, -479, -283, -107], "600 K": [-738, -540, -342, -143], "900 K": [-766, -567, -368, -168]}, "third": {"300 K": [-714, -515, -317, -112], "600 K": [-745, -546, -347, -140], "900 K": [-765, -567, -368, -164]}}, "conductivity_over_relaxation_time_1e18_per_ohm_m_s": {"300 K": [0.0059, 0.059, 0.58, 5.0], "600 K": [0.0041, 0.041, 0.41, 3.6], "900 K": [0.0031, 0.031, 0.31, 2.8]}, "conductivity_over_relaxation_time_by_axis_1e18_per_ohm_m_s": {"best conducting": {"300 K": [0.011, 0.11, 1.1, 9.8], "600 K": [0.0082, 0.082, 0.81, 7.4], "900 K": [0.0065, 0.065, 0.64, 5.8]}, "second": {"300 K": [0.0044, 0.043, 0.42, 3.1], "600 K": [0.0025, 0.025, 0.24, 2.0], "900 K": [0.0018, 0.018, 0.18, 1.5]}, "third": {"300 K": [0.0024, 0.024, 0.24, 2.1], "600 K": [0.0016, 0.016, 0.16, 1.3], "900 K": [0.0012, 0.012, 0.12, 0.99]}}, "fermi_level_above_the_conduction_band_bottom_eV": {"300 K": [-0.15, -0.09, -0.03, 0.05], "600 K": [-0.36, -0.24, -0.12, 0.01], "900 K": [-0.58, -0.4, -0.22, -0.03]}, "conductivity_mass_in_electron_masses": {"300 K": [4.8, 4.8, 4.9, 5.7], "600 K": [6.9, 6.9, 6.9, 7.8], "900 K": [9.0, 9.0, 9.1, 10]}, "seebeck_mass_in_electron_masses": {"300 K": [5.2, 5.2, 5.2, 4.9], "600 K": [3.9, 3.8, 3.8, 3.3], "900 K": [2.9, 2.9, 2.9, 2.5]}, "highest_power_factor_over_relaxation_time_1e10_W_per_m_K2_s": {"300 K": 8.9, "600 K": 9.5, "900 K": 8.6}, "doping_at_that_power_factor_per_cm3": {"300 K": 6e+20, "600 K": 7e+20, "900 K": 7e+20}, "seebeck_coefficient_at_that_power_factor_microvolt_per_K": {"300 K": -170, "600 K": -196, "900 K": -202}, "gap_of_these_bands_eV": 3.91}, "ground_state": {"method": "r²SCAN+rVV10", "program": "dft", "energy_above_hull_meV_per_atom": 109, "magnetic_order": "none"}, "notes_on_the_results": {"notes": ["The bands are r²SCAN's, corrected by a fit to HSE06's own levels at 38 k-points. Near the edges the fit misses a point that is left out of it by about 1 meV, on average.", "The bands have a gap of 3.91 eV, against a gap of 3.02 eV in r²SCAN with spin–orbit coupling.", "Within 0.3 eV of their bottom, the conduction bands have minima at the zone-boundary point k = (0, 0, 0.5) (one valley). Here k is in the reciprocal axes of the conventional cell. Valleys with a barrier of under 15 meV between them count as one.", "The remaining notes are on the crystal's structure and ground state.", "Its volume ends 6% smaller than in the measured structure from which it began."]}, "run_times": {"this_property": ["r²SCAN single point (24 atoms, 36 k-points): 11 s on 4 vCPUs (AMD EPYC).", "r²SCAN single point (24 atoms, 175 k-points): 17 s on 16 vCPUs (AMD EPYC).", "r²SCAN single point with band energies, 3 runs (24 atoms, 36 k-points): from 8 s (bands at 45 k-points) to 13 s (bands at 150 k-points) on 16 vCPUs (AMD EPYC), summing to 29 s.", "r²SCAN+SOC single point with band energies, 5 runs (24 atoms, 36 k-points): from 16 s (bands at 8 k-points) to 50 s (bands at 88 k-points) on 16 vCPUs (AMD EPYC), summing to 2.9 min.", "Gaussian-process model of a hybrid's correction to the bands, 3 runs: 1 s each on 4 vCPUs (Intel Xeon), summing to 3 s.", "HSE06+SOC single point with band energies, 2 runs (24 atoms, 12 k-points, light settings): 1.9 min (bands at 12 k-points) and 2.1 min (bands at 18 k-points) on 16 vCPUs (AMD EPYC).", "BoltzTraP2, band interpolation and Boltzmann transport (24 atoms, 4 bands, 243 irreducible k-points): 3 s on 4 vCPUs (Intel Xeon).", "BoltzTraP2, band interpolation and search for valleys (24 atoms, 4 bands, 243 irreducible k-points): 2 s on 4 vCPUs (Intel Xeon).", "Together these used 2.0 vCPU-hours."]}}